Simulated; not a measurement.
{"formula": "Tl2ZnNp3O12", "space_group": "P-1", "property": "orbital make-up of the electronic states", "method": {"name": "r²SCAN+U (U = 1 eV on Np), with Löwdin's projections of the states", "program": "dft", "known_error": "We haven't tested it with a U on an f shell, and without a U another choice of orbitals often changes a share by 10 to 60% of itself, and typically moves a centre by 0.1 eV, or by 0.3 for an early metal's d and 0.7 for a metal's p."}, "notes": ["The DFT code projects the states on free atoms' orbitals, made orthogonal by Löwdin's method, and our own script averages over energy, so counts and shares are approximate.", "A shell's centre is the mean energy of the middle 80% of its filled states, over all its element's atoms, and its marks are the means around their 10% and 90% points. Its count includes its share of the bonds, so a formally empty shell has one too.", "What a shell has below the lowest energy that is counted, as in the 2s bands of N, O and F, is left out, so its count can be short.", "In our tests against measurement (in arXiv:1505.05245 and arXiv:2007.11150), r²SCAN put the d states of Zn and Cd 1.6 to 3.2 eV too high.", "Energies are from the valence-band top, and states are counted down to −12 eV, or −17 for Tl 6s and Zn 3d. A shell may have gaps between its marks, so its centre is a mean and needn't be a level. Weight in a distant band can pull a mark far out, and the centre too.", "The U lowers the filled states of the shell that it acts on and raises the empty ones, so these figures depend on its size.", "In reality the 5f states of Np are much changed by spin–orbit coupling and by correlation, which are left out, so their figures are only a rough guide.", "The shares of the highest filled and the lowest empty state are means over any states that are degenerate with them. Those within 0.3 eV can differ, since a flatter band nearby can outweigh that state.", "The rest of the states lies in shells that aren't named, such as most elements' outer s, or in no orbital, as between the atoms. Most metals' empty p shells aren't projected on, so their neighbours' counts and shares take in part of that weight.", "The d shell of Np is wide enough to take in part of the neighbours' states, so its weight in the filled states can be too high.", "These states are calculated without spin–orbit coupling, which would split Tl 6p.", "The remaining notes are on the crystal's structure and ground state.", "The ground state's moments on neptunium are the spins alone, without the orbital moments that spin–orbit coupling brings. The real moments on neptunium, and their order, may be quite different, or they may vanish.", "With spin–orbit coupling a gap in r²SCAN+U is usually too narrow, so it needn't be nearer the real one than the gap without.", "r²SCAN+U can choose the wrong magnetic order, or give one to a crystal that really has none.", "With a U, an order of the f orbitals can distort a crystal far more than it really does."], "caution": "The crystal's structure or ground state is in some doubt; see the notes after the results.", "values": {"filled_shells": {"Tl 6s": {"electrons_per_atom": 1.9, "centre_eV": -3.17, "lower_mark_eV": -5.0, "upper_mark_eV": -1.5}, "Tl 6p": {"electrons_per_atom": 0.4, "centre_eV": -2.72, "lower_mark_eV": -4.6, "upper_mark_eV": -0.8}, "Zn 3d": {"electrons_per_atom": 9.9, "centre_eV": -4.59, "lower_mark_eV": -5.5, "upper_mark_eV": -2.3}, "Np 6d": {"electrons_per_atom": 1.7, "centre_eV": -3.61, "lower_mark_eV": -5.1, "upper_mark_eV": -2.1}, "Np 5f": {"electrons_per_atom": 3.5, "centre_eV": -1.99, "lower_mark_eV": -3.6, "upper_mark_eV": -0.3}, "O 2p": {"electrons_per_atom": 4.5, "centre_eV": -2.48, "lower_mark_eV": -4.6, "upper_mark_eV": -0.7}}, "shares_within_0.3_eV_of_the_valence_band_top_percent": {"Np 5f": 55, "O 2p": 37, "Tl 6s": 2, "Tl 6p": 1, "Zn 3d": 1, "the rest": 4}, "shares_within_0.3_eV_of_the_conduction_band_bottom_percent": {"Np 5f": 98, "O 2p": 2}, "shares_of_the_highest_filled_state_percent": {"O 2p": 65, "Np 5f": 19, "Tl 6s": 5, "Tl 6p": 2, "the rest": 9}, "shares_of_the_lowest_empty_state_percent": {"Np 5f": 99, "Tl 6p": 1}, "other_spins_edge_below_the_valence_band_top_eV": 0.11, "other_spins_edge_above_the_conduction_band_bottom_eV": 0.01, "top_and_bottom_have_opposite_spins": false}, "structure": {"cell": {"a": 7.383, "b": 7.407, "c": 7.484, "alpha": 64.69, "beta": 64.68, "gamma": 64.88}, "sites": [["Tl", "2i", 0.4879, 0.6661, 0.7044], ["Zn", "1a", 0, 0, 0], ["Np", "1b", 0, 0, 0.5], ["Np", "1c", 0, 0.5, 0], ["Np", "1d", 0.5, 0, 0], ["O", "2i", 0.0576, 0.0592, 0.6828], ["O", "2i", 0.0692, 0.6828, 0.0534], ["O", "2i", 0.074, 0.6631, 0.705], ["O", "2i", 0.2981, 0.9372, 0.3424], ["O", "2i", 0.3109, 0.9472, 0.9315], ["O", "2i", 0.336, 0.3104, 0.9445]], "relaxed_in": "r²SCAN+U (U = 1 eV on Np)", "starting_structure": "a calculated one from the Alexandria database"}, "ground_state": {"method": "r²SCAN+U", "program": "dft", "energy_above_hull_meV_per_atom": 99, "magnetic_order": "ferromagnetic", "kind_of_order_is_decided_in_this_method": false}, "notes_on_the_results": {"notes": ["The remaining notes are on the crystal's structure and ground state.", "The crystal's relaxation moved far from the starting structure.", "The crystal's relaxation began in space group R-3m with 18 atoms in the primitive cell, and didn't keep that symmetry.", "The magnetic order is undecided, since the lowest states are too close to rank with confidence. The spins lie 7.4 Å or more apart and hardly couple, so they would be paramagnetic at all but the lowest temperatures.", "The electrons with a U may settle in several states, and this is the lowest that a search found in this cell."]}, "run_times": {"this_property": ["r²SCAN+U single point with density of states (18 atoms, 4×4×4 k-mesh, 9×9×9 k-mesh for the density of states, spin-polarised): 11 min on 16 vCPUs (Intel Xeon)."]}}